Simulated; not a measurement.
{"formula": "PdGeSeS2", "space_group": "C2/m", "property": "point defect", "of": {"defect": "N on S's site", "site": ["S", "4i", 0.1294, 0, 0.9646]}, "method": {"name": "HSE06 supercell at one k-point, with the atoms held where r²SCAN+rVV10 left them after a search in PBEsol, and corrected for its size", "program": "VASP 6.6.1, with our DFT code for the band gap and the permittivities, and pydefect 0.10.1 for the correction"}, "notes": ["This method has missed carriers that trap themselves on low-spin Co in its oxides, so it may miss one on Pd here, and a level near a band edge may in truth be deeper.", "Only the nearest neighbours are listed, so longer bonds may be left out.", "The remaining notes are on the crystal's structure and ground state.", "The gap in r²SCAN+rVV10 is typically 20 to 30% too narrow, by our tests."], "caution": "Some of these results are doubtful; see the notes after them.", "structure": {"cell": {"a": 14.324, "b": 3.502, "c": 9.364, "beta": 107.33}, "sites": [["Pd", "4i", 0.1174, 0, 0.4823], ["Ge", "4i", 0.4152, 0, 0.1904], ["Se", "4i", 0.4118, 0, 0.7071], ["S", "4i", 0.1294, 0, 0.9646], ["S", "4i", 0.3251, 0, 0.3476]], "relaxed_in": "r²SCAN+rVV10", "starting_structure": "a calculated one from the Open Quantum Materials Database"}, "values": {"host_band_gap_eV": 2.04, "stable_charges": [0, -1], "transition_levels": [{"charges": "0/-1", "above_valence_band_eV": 0.78, "below_conduction_band_eV": 1.26}]}, "ground_state": {"method": "r²SCAN+rVV10", "program": "our DFT code", "energy_above_hull_meV_per_atom": 2, "magnetic_order": "none"}, "notes_on_the_results": {"notes": ["Charges from +1 to −1 were calculated, in a supercell of 50 atoms whose images lie 10.1 Å apart. There, at one mean-value k-point, away from Γ, VASP relaxed nine defect structures with PBEsol, and then, with r²SCAN+rVV10, the best at each charge that the defect held. A relaxation stops, often at its first step in the second functional, once it is predicted to gain under 4 meV more in the first or 8 meV in the second, and that gain is counted. One that runs out of steps may have up to 50 meV left. The size correction (after Kumagai and Oba) uses a static permittivity of 6.4 to 11.7 by axis. Of two sites it is on the one that is lowest at a charge of −1, by 0.33 eV in PBEsol. Its other charges were started only there, and on another site its levels may differ.", "VASP then ran HSE06 on three of the defect's structures and on the perfect cell, with the atoms held. Those are the states that were stable in r²SCAN or might become so, and the hybrid hasn't tested any other charge. The valence-band top is the perfect cell's highest level, moved by r²SCAN's step from its k-point to the true top, and the gap of 2.0 eV is HSE06's by our DFT code.", "As the Fermi level rises through the gap, the defect's charge goes from 0 to −1. (0/−1) lies 0.78 eV above the valence-band top and 1.26 eV below the conduction-band bottom. No positive state was found to be stable in the gap.", "Counting from the valence-band top, the study from r²SCAN+rVV10's energies, in the same gap, has (0/−1) at 0.79 eV.", "At a charge of −1, it has 2 Ge at 1.81 Å, where S had 2 Ge at 2.24 Å, and lies 0.4 Å off the site. At a charge of 0, with one unpaired electron and 71% of the atoms' spin on one N, it has 2 Ge at 1.85 Å, where S had 2 Ge at 2.24 Å, and lies 0.5 Å off the site.", "At a charge of 0, HSE06 leaves a force of 0.9 eV/Å, net of any in the perfect cell, on an atom, so that state might gain up to some tenths of an eV by relaxing."], "on_the_method": {"known_error": "Only two deep acceptors' levels were checked, which were 0.06 and 0.13 eV deeper than measured."}}, "run_times": {"this_property": ["Our DFT code, r²SCAN single point, 2 runs (10 atoms): 11 s (60 k-points) and 23 s (225 k-points) on 4 vCPUs (AMD EPYC).", "Our DFT code, r²SCAN single point with band energies (10 atoms, 60 k-points, bands at 104 k-points): 9 s on 16 vCPUs (AMD EPYC).", "Our DFT code, r²SCAN single point with band energies, 2 runs (10 atoms, 60 k-points): 13 s (bands at 26 k-points) and 16 s (bands at 32 k-points) on 4 vCPUs (AMD EPYC).", "Our DFT code, HSE06 single point with band energies (10 atoms, 60 k-points, bands at 5 k-points): 2.2 min on 16 vCPUs (Intel Xeon).", "Our DFT code, r²SCAN single point with band energies (10 atoms, 96 k-points, bands at 4 k-points): 10 s on 4 vCPUs (Intel Xeon).", "Our DFT code, r²SCAN DFPT Γ-point phonons, permittivity and Born charges with their ground state (10 atoms, 60 k-points, further k-points of its own for the field's response): 56 s on 16 vCPUs (Intel Xeon).", "pydefect, finite-size charge corrections, 17 runs: 2 to 3 s each on 4 vCPUs (Intel Xeon), summing to 39 s.", "Its runs, timed or not, include those on the perfect crystal, and the semilocal search for the defect's structures."]}}